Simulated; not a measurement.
{"material": "amorphous La₀.₉Al₀.₁O₀.₉₁N₀.₃₉ on Si", "family": "amorphous insulators on silicon, germanium and other cubic channels", "design": {"channel": "Si", "host": "La", "guest": "Al", "share": 0.1, "nitrogen": 0.3}, "what": "one periodic stack of amorphous La₀.₉Al₀.₁O₀.₉₁N₀.₃₉ and Si(001), with two interfaces", "formula": "Al5La41N22O52Si88", "method": "A stack is periodic, with two abrupt interfaces on Si(001), and has no native oxide, interlayer, hydrogen or fixed charge. The insulator has just enough extra anions to take the electrons of the faces' cut bonds. The insulator was melted and quenched between the faces by the learned potential PET-MAD, with every mass set to 25 u, under restraints that keep the channel whole, its back bonds free of anions, the anions apart and the film unpolarised. Then r²SCAN relaxed it for up to about eight steps at one k-point, with the channel's inner planes held, and lined up the two sides by the potentials at their atoms. The insulator's edges are medians over 6 cells of the glass alone, which PET-MAD quenched and r²SCAN relaxed. They are from PBE0 with 1/ε∞ of exact exchange, in one snapshot of PET-MAD's zero-point and 300 K vibrations. The channel's edges are HSE06's at r²SCAN's lattice, with the valence edge raised as spin–orbit coupling raises r²SCAN's. The code is our DFT code, but for the channel's lattice and spin–orbit shift and the glass's ε∞, which are VASP's.", "check_against_measurements": {"summary": "This method failed its check, against internal photoemission from one group on 12 channels and photoemission from seven groups on silicon. Between channels, a change in the insulator's conduction edge over the channel's valence edge was 0.68 eV off (root mean square), where 0.5 was allowed and predicting no change gives 0.70. A change of insulator was 0.69 eV off for electrons, against 0.64, and 0.87 for holes, against 0.92. Without silica, both were about twice as far off as predicting no change. Against internal photoemission, the conduction edges of insulators other than silica lay 0.5 eV too low on silicon, on average, and 0.5 eV too high on germanium. Barriers for holes were 0.7 eV too high on average, and Al₂O₃'s and HfO₂'s on silicon 0.9 to 2.3 eV too high. Nine of the alloy channels weren't compared, SiGe among them. The channel's gap, which the barrier for electrons subtracts, is unchecked, as are the density, the permittivity and the bonds.", "properties": {}}, "caveats": ["The potential feels no long-range field, and it sets where the ions near the interface end up, and so the interface's dipole. Melting eight pairs again in r²SCAN moved their mean barriers by up to 0.7 eV, and the standard errors leave that out.", "A stack has a gap if r²SCAN gives it over 0.3 eV at its one k-point. The others are averaged in, and the mean is unsound if they are the majority.", "By our own rule, a cell is partly crystallised if its cations' strongest Bragg peak is over half a perfect crystal's. Glassy ones have 0.15 to 0.4 of it, and some lie between.", "The hybrid's gaps of these glasses can miss those of real films by about 2 eV either way. Silica's is 9.9 eV against a measured 8.9 (Afanas'ev and Stesmans, 2000)."], "against_photoemission": "This very pair wasn't compared. In the check's AlLaO₃ on Si, the insulator's conduction edge over the channel's valence edge is within 0.1 eV of one group's measured value, and the barrier for holes is 0.36 eV above what follows from that group's gap of the insulator. Nitrogen moves the valence edge, and this design may miss by another amount.", "this_stack": {"electron_barrier_ev": 0.667, "hole_barrier_ev": 1.318, "r2scan_gap_at_one_k_point_ev": 1.198}, "mean_of_all_stacks": {"electron_barrier_ev": 0.643, "hole_barrier_ev": 1.344, "percent_with_a_gap": 100.0}, "partly_crystallised": false, "strongest_bragg_peak_of_the_cations": 0.292, "mean_atom_of_the_channel_faces": {"bonds_to_insulator_anions": 2.0, "bonds_to_insulator_cations": 0.0, "bonds_along_the_face": 0.0, "share_with_under_four_bonds": 0.0}, "largest_force_left_ev_angstrom": 0.342, "quench_ps": 13.8, "structure_from_learned_potential": {"lattice_angstrom": [[10.88, 0.0, 0.0], [0.0, 10.88, 0.0], [0.0, 0.0, 32.918]], "sites_fractional": [["Si", 0.9825, 0.9788, 0.4169], ["Si", 0.2619, 0.2646, 0.4113], ["Si", 0.0229, 0.523, 0.4133], ["Si", 0.2311, 0.7265, 0.417], ["Si", 0.5188, 0.0175, 0.4153], ["Si", 0.7297, 0.2288, 0.4108], ["Si", 0.4582, 0.4819, 0.4185], ["Si", 0.767, 0.7828, 0.4106], ["Si", 0.1244, 0.3783, 0.3714], ["Si", 0.3755, 0.1233, 0.3726], ["Si", 0.1261, 0.8731, 0.3754], ["Si", 0.369, 0.6235, 0.3732], ["Si", 0.6148, 0.3771, 0.3729], ["Si", 0.8802, 0.1238, 0.3732], ["Si", 0.622, 0.8812, 0.3705], ["Si", 0.8773, 0.6306, 0.372], ["Si", 0.9998, 0.2511, 0.3311], ["Si", 0.2495, 0.998, 0.3321], ["Si", 0.0031, 0.753, 0.3307], ["Si", 0.2493, 0.501, 0.3299], ["Si", 0.4978, 0.2483, 0.3304], ["Si", 0.7521, 0.0025, 0.3302], ["Si", 0.4982, 0.7484, 0.3318], ["Si", 0.7488, 0.4999, 0.332], ["Si", 0.125, 0.125, 0.2892], ["Si", 0.375, 0.375, 0.2892], ["Si", 0.125, 0.625, 0.2892], ["Si", 0.375, 0.875, 0.2892], ["Si", 0.625, 0.125, 0.2892], ["Si", 0.875, 0.375, 0.2892], ["Si", 0.625, 0.625, 0.2892], ["Si", 0.875, 0.875, 0.2892], ["Si", 0.0, 0.0, 0.2479], ["Si", 0.25, 0.25, 0.2479], ["Si", 0.0, 0.5, 0.2479], ["Si", 0.25, 0.75, 0.2479], ["Si", 0.5, 0.0, 0.2479], ["Si", 0.75, 0.25, 0.2479], ["Si", 0.5, 0.5, 0.2479], ["Si", 0.75, 0.75, 0.2479], ["Si", 0.125, 0.375, 0.2066], ["Si", 0.375, 0.125, 0.2066], ["Si", 0.125, 0.875, 0.2066], ["Si", 0.375, 0.625, 0.2066], ["Si", 0.625, 0.375, 0.2066], ["Si", 0.875, 0.125, 0.2066], ["Si", 0.625, 0.875, 0.2066], ["Si", 0.875, 0.625, 0.2066], ["Si", 0.0, 0.25, 0.1653], ["Si", 0.25, 0.0, 0.1653], ["Si", 0.0, 0.75, 0.1653], ["Si", 0.25, 0.5, 0.1653], ["Si", 0.5, 0.25, 0.1653], ["Si", 0.75, 0.0, 0.1653], ["Si", 0.5, 0.75, 0.1653], ["Si", 0.75, 0.5, 0.1653], ["Si", 0.125, 0.125, 0.1239], ["Si", 0.375, 0.375, 0.1239], ["Si", 0.125, 0.625, 0.1239], ["Si", 0.375, 0.875, 0.1239], ["Si", 0.625, 0.125, 0.1239], ["Si", 0.875, 0.375, 0.1239], ["Si", 0.625, 0.625, 0.1239], ["Si", 0.875, 0.875, 0.1239], ["Si", 0.0063, 0.9963, 0.0824], ["Si", 0.254, 0.2473, 0.0809], ["Si", 0.0052, 0.493, 0.0815], ["Si", 0.2535, 0.7469, 0.0814], ["Si", 0.4973, 0.0009, 0.0812], ["Si", 0.7507, 0.2499, 0.0819], ["Si", 0.5021, 0.4945, 0.0825], ["Si", 0.7525, 0.7462, 0.0827], ["Si", 0.1325, 0.3705, 0.0379], ["Si", 0.3757, 0.1236, 0.0367], ["Si", 0.1334, 0.8738, 0.0398], ["Si", 0.3738, 0.6114, 0.0404], ["Si", 0.6232, 0.3698, 0.0389], ["Si", 0.8826, 0.1268, 0.0426], ["Si", 0.6239, 0.8711, 0.0418], ["Si", 0.8769, 0.6168, 0.0418], ["Si", 0.0296, 0.2199, 0.998], ["Si", 0.2312, 0.0153, 0.9925], ["Si", 0.9842, 0.7633, 0.0028], ["Si", 0.2796, 0.4685, 0.9933], ["Si", 0.4819, 0.2709, 0.9932], ["Si", 0.7798, 0.9782, 0.0047], ["Si", 0.5228, 0.7136, 0.0029], ["Si", 0.7305, 0.5153, 0.9998], ["O", 0.0693, 0.8207, 0.7403], ["La", 0.3424, 0.1311, 0.575], ["La", 0.3606, 0.8109, 0.6006], ["La", 0.7201, 0.9561, 0.8439], ["La", 0.9966, 0.2324, 0.4877], ["O", 0.4564, 0.2747, 0.6336], ["O", 0.496, 0.9241, 0.7188], ["N", 0.2557, 0.9421, 0.7949], ["La", 0.7427, 0.9546, 0.6014], ["O", 0.9959, 0.6129, 0.6843], ["O", 0.6651, 0.3973, 0.5912], ["La", 0.2526, 0.9266, 0.7192], ["O", 0.3539, 0.7016, 0.8785], ["O", 0.3233, 0.142, 0.8698], ["La", 0.0692, 0.4306, 0.8161], ["Al", 0.5933, 0.2542, 0.6028], ["La", 0.9498, 0.1736, 0.7561], ["O", 0.6799, 0.9007, 0.5351], ["O", 0.8714, 0.8802, 0.4257], ["La", 0.2652, 0.1693, 0.7954], ["O", 0.0006, 0.5532, 0.8755], ["N", 0.8729, 0.8651, 0.991], ["O", 0.5437, 0.2118, 0.9504], ["N", 0.1215, 0.1146, 0.9767], ["N", 0.9151, 0.2923, 0.6644], ["La", 0.628, 0.0794, 0.7563], ["N", 0.0372, 0.3836, 0.7455], ["O", 0.9698, 0.2843, 0.9569], ["N", 0.0581, 0.1995, 0.8268], ["O", 0.278, 0.4321, 0.6872], ["N", 0.4822, 0.9718, 0.4623], ["La", 0.1307, 0.2753, 0.6791], ["N", 0.0254, 0.3967, 0.5366], ["La", 0.5383, 0.7895, 0.497], ["N", 0.8254, 0.5222, 0.8071], ["N", 0.5463, 0.1978, 0.5511], ["O", 0.1965, 0.2025, 0.4494], ["O", 0.537, 0.4564, 0.8647], ["La", 0.5762, 0.6806, 0.8977], ["La", 0.7278, 0.5074, 0.447], ["La", 0.8752, 0.8432, 0.7089], ["O", 0.5864, 0.8205, 0.6284], ["La", 0.8815, 0.3226, 0.5914], ["La", 0.2378, 0.753, 0.9351], ["La", 0.5316, 0.4099, 0.5263], ["N", 0.688, 0.1466, 0.6334], ["O", 0.1456, 0.1153, 0.7296], ["N", 0.2919, 0.7348, 0.6782], ["O", 0.7428, 0.5248, 0.5158], ["La", 0.0964, 0.8174, 0.8109], ["N", 0.0281, 0.7141, 0.9558], ["O", 0.1081, 0.8806, 0.8844], ["La", 0.6847, 0.6847, 0.783], ["La", 0.175, 0.5978, 0.7211], ["O", 0.6318, 0.6222, 0.9841], ["O", 0.5405, 0.0395, 0.8184], ["O", 0.8507, 0.1671, 0.54], ["La", 0.0335, 0.6957, 0.6232], ["O", 0.2862, 0.388, 0.8336], ["O", 0.8264, 0.3136, 0.8735], ["O", 0.1707, 0.3175, 0.6089], ["O", 0.1757, 0.1795, 0.5329], ["La", 0.6929, 0.356, 0.8194], ["La", 0.1381, 0.086, 0.9022], ["Al", 0.1721, 0.3332, 0.5545], ["La", 0.3976, 0.919, 0.85], ["O", 0.7705, 0.8798, 0.7781], ["N", 0.7867, 0.1557, 0.8082], ["O", 0.3632, 0.367, 0.4269], ["O", 0.1269, 0.6208, 0.4323], ["O", 0.7329, 0.0343, 0.9605], ["N", 0.5119, 0.5339, 0.463], ["La", 0.6708, 0.0971, 0.5046], ["La", 0.4913, 0.0807, 0.6699], ["O", 0.2864, 0.772, 0.4604], ["O", 0.3285, 0.0088, 0.6374], ["O", 0.8794, 0.5806, 0.5908], ["N", 0.2949, 0.9653, 0.9478], ["O", 0.9541, 0.4721, 0.454], ["La", 0.4996, 0.3854, 0.7081], ["La", 0.3819, 0.5794, 0.8177], ["O", 0.8117, 0.0577, 0.7082], ["O", 0.8972, 0.8569, 0.636], ["N", 0.6983, 0.2923, 0.722], ["N", 0.3808, 0.3697, 0.9724], ["La", 0.6601, 0.6128, 0.5991], ["N", 0.3517, 0.9324, 0.5424], ["La", 0.9048, 0.8605, 0.9202], ["O", 0.7099, 0.725, 0.4519], ["La", 0.0005, 0.5037, 0.9442], ["O", 0.526, 0.5462, 0.6505], ["O", 0.0311, 0.0198, 0.461], ["O", 0.8908, 0.0697, 0.8879], ["Al", 0.9021, 0.1837, 0.8486], ["O", 0.5364, 0.7476, 0.8282], ["La", 0.3868, 0.333, 0.8958], ["La", 0.7706, 0.2389, 0.937], ["La", 0.5113, 0.9837, 0.9588], ["O", 0.7721, 0.277, 0.4561], ["O", 0.7379, 0.6775, 0.7138], ["La", 0.941, 0.5781, 0.5233], ["O", 0.7806, 0.4586, 0.9569], ["N", 0.2029, 0.6572, 0.5785], ["O", 0.4992, 0.5596, 0.7551], ["O", 0.5742, 0.9055, 0.8974], ["Al", 0.8636, 0.6014, 0.8539], ["La", 0.2776, 0.6001, 0.5174], ["La", 0.8598, 0.4644, 0.7127], ["O", 0.1811, 0.6246, 0.7954], ["Al", 0.7785, 0.1988, 0.6792], ["O", 0.4648, 0.761, 0.9597], ["La", 0.5106, 0.7216, 0.6934], ["La", 0.2629, 0.996, 0.4814], ["N", 0.3238, 0.4103, 0.5465], ["La", 0.3325, 0.4812, 0.6188], ["O", 0.2173, 0.5284, 0.9521], ["O", 0.4832, 0.639, 0.555], ["O", 0.6287, 0.1234, 0.4242], ["O", 0.4329, 0.1911, 0.734], ["N", 0.7841, 0.7341, 0.8721]]}, "structure_after_r2scan": {"lattice_angstrom": [[10.88, 0.0, 0.0], [0.0, 10.88, 0.0], [0.0, 0.0, 32.918]], "sites_fractional": [["Si", 0.9829, 0.9841, 0.4164], ["Si", 0.2626, 0.2684, 0.412], ["Si", 0.0233, 0.5253, 0.4133], ["Si", 0.2298, 0.7309, 0.4165], ["Si", 0.5171, 0.0186, 0.415], ["Si", 0.7285, 0.2301, 0.4109], ["Si", 0.4592, 0.484, 0.4177], ["Si", 0.7717, 0.7836, 0.4096], ["Si", 0.1255, 0.3806, 0.3717], ["Si", 0.3737, 0.1243, 0.373], ["Si", 0.1262, 0.8772, 0.3751], ["Si", 0.3679, 0.6251, 0.3733], ["Si", 0.6147, 0.379, 0.3726], ["Si", 0.8789, 0.1265, 0.3731], ["Si", 0.6219, 0.8812, 0.3711], ["Si", 0.8787, 0.6315, 0.3712], ["Si", 0.0008, 0.2524, 0.3312], ["Si", 0.2501, 0.9992, 0.3316], ["Si", 0.0046, 0.7547, 0.3304], ["Si", 0.2495, 0.502, 0.3297], ["Si", 0.4977, 0.2482, 0.3305], ["Si", 0.7521, 0.0027, 0.3303], ["Si", 0.4987, 0.7485, 0.3317], ["Si", 0.7494, 0.5004, 0.3315], ["Si", 0.125, 0.125, 0.2892], ["Si", 0.375, 0.375, 0.2892], ["Si", 0.125, 0.625, 0.2892], ["Si", 0.375, 0.875, 0.2892], ["Si", 0.625, 0.125, 0.2892], ["Si", 0.875, 0.375, 0.2892], ["Si", 0.625, 0.625, 0.2892], ["Si", 0.875, 0.875, 0.2892], ["Si", 0.0, 0.0, 0.2479], ["Si", 0.25, 0.25, 0.2479], ["Si", 0.0, 0.5, 0.2479], ["Si", 0.25, 0.75, 0.2479], ["Si", 0.5, 0.0, 0.2479], ["Si", 0.75, 0.25, 0.2479], ["Si", 0.5, 0.5, 0.2479], ["Si", 0.75, 0.75, 0.2479], ["Si", 0.125, 0.375, 0.2066], ["Si", 0.375, 0.125, 0.2066], ["Si", 0.125, 0.875, 0.2066], ["Si", 0.375, 0.625, 0.2066], ["Si", 0.625, 0.375, 0.2066], ["Si", 0.875, 0.125, 0.2066], ["Si", 0.625, 0.875, 0.2066], ["Si", 0.875, 0.625, 0.2066], ["Si", 0.0, 0.25, 0.1653], ["Si", 0.25, 0.0, 0.1653], ["Si", 0.0, 0.75, 0.1653], ["Si", 0.25, 0.5, 0.1653], ["Si", 0.5, 0.25, 0.1653], ["Si", 0.75, 0.0, 0.1653], ["Si", 0.5, 0.75, 0.1653], ["Si", 0.75, 0.5, 0.1653], ["Si", 0.125, 0.125, 0.1239], ["Si", 0.375, 0.375, 0.1239], ["Si", 0.125, 0.625, 0.1239], ["Si", 0.375, 0.875, 0.1239], ["Si", 0.625, 0.125, 0.1239], ["Si", 0.875, 0.375, 0.1239], ["Si", 0.625, 0.625, 0.1239], ["Si", 0.875, 0.875, 0.1239], ["Si", 0.0042, 0.9986, 0.0823], ["Si", 0.2524, 0.249, 0.0812], ["Si", 0.0031, 0.4954, 0.082], ["Si", 0.2518, 0.7485, 0.0818], ["Si", 0.4967, 0.0017, 0.0817], ["Si", 0.7495, 0.2509, 0.0824], ["Si", 0.4991, 0.4971, 0.0828], ["Si", 0.7511, 0.7479, 0.0832], ["Si", 0.1292, 0.374, 0.0388], ["Si", 0.3748, 0.1249, 0.0374], ["Si", 0.1315, 0.8743, 0.04], ["Si", 0.3703, 0.6146, 0.0405], ["Si", 0.6207, 0.3714, 0.0405], ["Si", 0.879, 0.1296, 0.0424], ["Si", 0.6227, 0.8726, 0.0425], ["Si", 0.8757, 0.6199, 0.0426], ["Si", 0.027, 0.2241, 0.999], ["Si", 0.2285, 0.0174, 0.9941], ["Si", 0.9806, 0.7656, 0.0032], ["Si", 0.2744, 0.4717, 0.9942], ["Si", 0.4802, 0.2749, 0.9949], ["Si", 0.7765, 0.9788, 0.0053], ["Si", 0.5203, 0.7171, 0.0035], ["Si", 0.7274, 0.5177, 0.0021], ["O", 0.0621, 0.8411, 0.7359], ["La", 0.3299, 0.1538, 0.5792], ["La", 0.3508, 0.8249, 0.5984], ["La", 0.7143, 0.9674, 0.8418], ["La", 0.9932, 0.2363, 0.4898], ["O", 0.4605, 0.2767, 0.6367], ["O", 0.486, 0.9461, 0.7173], ["N", 0.2424, 0.9579, 0.7948], ["La", 0.7903, 0.999, 0.5893], ["O", 0.9826, 0.6303, 0.6844], ["O", 0.6532, 0.4196, 0.5916], ["La", 0.2472, 0.9504, 0.7149], ["O", 0.3498, 0.7119, 0.8784], ["O", 0.3133, 0.1566, 0.8728], ["La", 0.0576, 0.4451, 0.8154], ["Al", 0.59, 0.2717, 0.6034], ["La", 0.9361, 0.1825, 0.7567], ["O", 0.6796, 0.9104, 0.5324], ["O", 0.8746, 0.8821, 0.4246], ["La", 0.2542, 0.1852, 0.7971], ["O", 0.9899, 0.5621, 0.8758], ["N", 0.8717, 0.8686, 0.9912], ["O", 0.5443, 0.2182, 0.9525], ["N", 0.1173, 0.1155, 0.9796], ["N", 0.9063, 0.3143, 0.6646], ["La", 0.6012, 0.1077, 0.7554], ["N", 0.0219, 0.3964, 0.7457], ["O", 0.9726, 0.287, 0.9567], ["N", 0.0438, 0.2158, 0.827], ["O", 0.2675, 0.4536, 0.6866], ["N", 0.4825, 0.9765, 0.4626], ["La", 0.1199, 0.2973, 0.6813], ["N", 0.0139, 0.4108, 0.5375], ["La", 0.545, 0.785, 0.4935], ["N", 0.8136, 0.5307, 0.8075], ["N", 0.5365, 0.2157, 0.5521], ["O", 0.1975, 0.2096, 0.4511], ["O", 0.5255, 0.4739, 0.8651], ["La", 0.5691, 0.6912, 0.8964], ["La", 0.7278, 0.5077, 0.447], ["La", 0.8646, 0.8597, 0.707], ["O", 0.5722, 0.8489, 0.6298], ["La", 0.87, 0.3431, 0.5935], ["La", 0.2328, 0.7574, 0.9347], ["La", 0.5227, 0.4256, 0.5271], ["N", 0.7056, 0.1687, 0.6272], ["O", 0.1377, 0.1352, 0.7294], ["N", 0.2811, 0.7517, 0.6772], ["O", 0.733, 0.5396, 0.5157], ["La", 0.0762, 0.8422, 0.8068], ["N", 0.0245, 0.7151, 0.9563], ["O", 0.1007, 0.8906, 0.885], ["La", 0.6821, 0.6983, 0.7829], ["La", 0.1625, 0.6216, 0.7209], ["O", 0.6284, 0.6233, 0.9857], ["O", 0.5334, 0.0464, 0.8181], ["O", 0.8468, 0.1607, 0.5431], ["La", 0.0268, 0.7106, 0.6229], ["O", 0.2726, 0.406, 0.8367], ["O", 0.8118, 0.3222, 0.8754], ["O", 0.1621, 0.3327, 0.6101], ["O", 0.1593, 0.1947, 0.5355], ["La", 0.6803, 0.3677, 0.82], ["La", 0.1307, 0.0936, 0.9041], ["Al", 0.1596, 0.3488, 0.5561], ["La", 0.3869, 0.9279, 0.8486], ["O", 0.7998, 0.879, 0.781], ["N", 0.7755, 0.1688, 0.8085], ["O", 0.3678, 0.3669, 0.4279], ["O", 0.1256, 0.6254, 0.432], ["O", 0.7268, 0.0357, 0.9617], ["N", 0.5128, 0.5421, 0.4614], ["La", 0.6445, 0.1041, 0.5041], ["La", 0.5268, 0.0432, 0.657], ["O", 0.284, 0.7796, 0.4599], ["O", 0.3275, 0.0191, 0.6386], ["O", 0.8684, 0.5983, 0.5912], ["N", 0.2882, 0.9678, 0.9488], ["O", 0.9548, 0.4718, 0.4536], ["La", 0.484, 0.3875, 0.7064], ["La", 0.3706, 0.592, 0.8166], ["O", 0.7874, 0.0722, 0.7064], ["O", 0.9057, 0.8817, 0.6327], ["N", 0.6871, 0.3071, 0.7202], ["N", 0.3773, 0.3726, 0.9751], ["La", 0.6517, 0.6395, 0.5988], ["N", 0.339, 0.9613, 0.5452], ["La", 0.9015, 0.8642, 0.9193], ["O", 0.7185, 0.7264, 0.4517], ["La", 0.9937, 0.5076, 0.9428], ["O", 0.5127, 0.5724, 0.6471], ["O", 0.0299, 0.0254, 0.4608], ["O", 0.8822, 0.0795, 0.8883], ["Al", 0.8903, 0.1963, 0.8496], ["O", 0.5294, 0.7604, 0.8261], ["La", 0.3773, 0.3495, 0.8966], ["La", 0.7683, 0.2396, 0.9386], ["La", 0.5044, 0.9907, 0.9571], ["O", 0.7691, 0.2769, 0.4566], ["O", 0.7238, 0.6991, 0.7133], ["La", 0.932, 0.5908, 0.5236], ["O", 0.7798, 0.4586, 0.9601], ["N", 0.192, 0.6692, 0.5765], ["O", 0.4876, 0.5758, 0.7541], ["O", 0.5656, 0.9155, 0.8964], ["Al", 0.8531, 0.6094, 0.8543], ["La", 0.2612, 0.6068, 0.5159], ["La", 0.8472, 0.4786, 0.7131], ["O", 0.1685, 0.6436, 0.7948], ["Al", 0.771, 0.217, 0.6778], ["O", 0.4623, 0.7657, 0.9605], ["La", 0.4964, 0.7293, 0.6955], ["La", 0.2629, 0.0041, 0.4829], ["N", 0.3127, 0.4226, 0.5473], ["La", 0.3212, 0.5018, 0.6185], ["O", 0.2137, 0.527, 0.9519], ["O", 0.475, 0.6566, 0.5523], ["O", 0.6252, 0.1264, 0.4233], ["O", 0.4248, 0.2366, 0.7511], ["N", 0.7764, 0.7425, 0.8731]]}, "definitions": "The barrier for holes is the channel's valence edge less the insulator's, and that for electrons is the insulator's conduction edge less the channel's. By our own rule, the glass's valence edge passes over one filled level for every 20 anions, which in oxides usually puts it 0.2 to 0.7 eV under the highest, and with nitrogen can put it further. Its conduction edge passes over up to as many empty levels that are spread over fewer than ten atoms.", "run_times": ["r²SCAN and HSE06 on the channel's crystal in our DFT code (8 atoms): 26 s on 16 vCPUs (Intel Xeon).", "melt, quench and vibrations of the glass with PET-MAD, 6 runs (92 atoms): 1,644 to 2,955 s each on 4 vCPUs (AMD EPYC).", "r²SCAN relaxation of the glass in our DFT code, 6 runs (92 atoms): 288 to 841 s each on 16 vCPUs (AMD EPYC, Intel Xeon).", "levels of the glass in our DFT code, once with HSE06 and twice with dielectric-dependent PBE0, 6 runs (92 atoms): 302 to 746 s each on 16 vCPUs (AMD EPYC, Intel Xeon).", "melt and quench of the insulator on the channel with PET-MAD, 10 runs (208 atoms): 498 to 1,017 s each on 16 vCPUs (AMD EPYC, Intel Xeon).", "r²SCAN relaxation of the stack in our DFT code, 10 runs (208 atoms): 173 to 416 s each on 16 vCPUs (AMD EPYC, Intel Xeon)."]}